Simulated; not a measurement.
{"formula": "GaSeBr7", "space_group": "Pc", "property": "Bader charges", "method": {"name": "r²SCAN+rVV10, with Bader's analysis of the density", "program": "our DFT code", "known_error": "In our tests on over 100 crystals, our DFT code's and VASP's mean charges of an element differed by 0.01 e in the median, and by about 0.3 e at most, in perchlorates, where our DFT code's match a calculation with all the electrons."}, "notes": ["Sites are numbered by element in the order of the structure's list, and are given only where an element's atoms differ by 0.05 e or more.", "A Bader charge is not an oxidation state: in a salt it's usually smaller, and in an alloy it also counts how the atoms share the space.", "Our own script averages the atoms' charges, and gives any maximum of the density on a bond between two like atoms of a non-metal or metalloid to those atoms.", "The remaining notes are on the crystal's structure and ground state.", "In a crystal of molecules, the gap in r²SCAN+rVV10 was typically 35 to 45% narrower than by G₀W₀ in our tests."], "values": {"mean_charges_e": {"Ga": 1.4, "Se": 0.8, "Br": -0.31}, "charges_of_unlike_sites_e": {"Br1": -0.1, "Br2": -0.47, "Br3": -0.09, "Br4": -0.12, "Br5": -0.46, "Br6": -0.47, "Br7": -0.49}, "mean_basin_volumes_Å3": {"Ga": 12.6, "Se": 18.1, "Br": 37.0}}, "structure": {"cell": {"a": 6.513, "b": 6.442, "c": 14.593, "beta": 100.97}, "sites": [["Ga", "2a", 0, 0.0073, 0], ["Se", "2a", 0.2766, 0.4235, 0.163], ["Br", "2a", 0.1247, 0.3731, 0.7649], ["Br", "2a", 0.3389, 0.1273, 1.0004], ["Br", "2a", 0.4743, 0.1945, 0.2706], ["Br", "2a", 0.5469, 0.3615, 0.6341], ["Br", "2a", 0.7782, 0.153, 0.8708], ["Br", "2a", 0.9017, 0.1255, 0.138], ["Br", "2a", 0.9716, 0.3525, 0.49]], "relaxed_in": "r²SCAN+rVV10", "starting_structure": "a measured one from the Crystallography Open Database"}, "ground_state": {"method": "r²SCAN+rVV10", "program": "our DFT code", "energy_above_hull_meV_per_atom": 0, "magnetic_order": "none"}, "notes_on_the_results": {"notes": ["The basins leave out 4% of the cell, where the density is under 0.001 electrons per bohr³."]}, "run_times": {"this_property": ["Our DFT code, r²SCAN+rVV10 single point with Bader charges (18 atoms, 72 k-points): 43 s on 16 vCPUs (Intel Xeon)."]}}